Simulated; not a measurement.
{"formula": "BaPd2InSn", "space_group": "P4/nmm", "property": "relaxed structure and formation energy", "method": {"name": "r²SCAN", "program": "dft", "known_error": "On alloys and other crystals with few anions or none in our tests, it missed measured formation enthalpies by 0.05 eV per atom and volumes by 1.5% on average. Its competing phases and elements may have used any of our builds. Put on one zero, their energies agreed within 0.13 meV per atom in nine of ten, but about one magnetic run in fifty ended in another state."}, "notes": ["A learned potential took the relaxation's first steps, and DFT finished it. No distortion of lower symmetry was looked for, except any that an order of spins or orbitals brings, so the crystal may be unstable against one.", "The values with spin–orbit coupling rest on a further run, with no atom moved. All the others leave it out.", "The hull is built from a list of measured and predicted phases of these elements, in the same method. Most of those were relaxed by a learned potential and then loosely by DFT, which in a few left the potential's cell as it was.", "In our tests the cohesive energies of 22 transition metals missed by 0.4 eV per atom on average, and a compound carries its elements' errors in proportion.", "The states at the Fermi level are averaged over about 0.1 eV.", "A label such as Pd1 counts that element's sites, in the structure's order.", "Our list of phases has no other structure of this formula, so none was compared.", "r²SCAN puts grey tin, the reference for Sn, about 0.1 eV per atom too far below white tin, the metal (against the real difference in Mehl et al., arXiv:2010.07168). So a metal's formation energy can be about 0.1 eV too high for each Sn atom, as our fit to measured intermetallics also finds, with a wide scatter. That changes its energy above the hull only where elemental Sn is a competing phase."], "values": {"formation_energy_eV_per_atom": -0.724, "energy_above_hull_meV_per_atom": 6, "cohesive_energy_eV_per_atom": 3.9, "band_gap_eV": 0.0, "states_at_fermi_level_per_eV_per_atom": 0.64, "unenhanced_sommerfeld_coefficient_mJ_per_K2_per_mol_of_atoms": 1.5, "density_g_per_cm3": 7.87, "volume_Å3_per_atom": 24.62, "magnetic_order": "none", "formation_energy_with_spin_orbit_eV_per_atom": -0.721, "band_gap_with_spin_orbit_eV": 0.0, "states_at_fermi_level_with_spin_orbit_per_eV_per_atom": 0.64, "dimensions_of_bonding": 3, "is_polar": false, "nearest_neighbours_Å": {"Pd–Sn": 2.7, "Pd–In": 2.78, "Ba–Pd": 3.55}, "neighbours": {"Ba": "8 Pd (4 at 3.55 and 4 at 3.63 Å), 5 Sn (4 at 3.64 and 1 at 3.90 Å) and 4 In at 3.66 Å", "Pd1": "4 Sn at 2.70 Å, 4 Pd at 3.37 Å and 4 Ba at 3.55 Å", "Pd2": "1 Sn at 2.73 Å, 4 In at 2.78 Å and 4 Ba at 3.63 Å", "In": "4 Pd at 2.78 Å, 4 In at 3.37 Å and 4 Ba at 3.66 Å [distorted cuboctahedron]", "Sn": "5 Pd (4 at 2.70 and 1 at 2.73 Å) and 5 Ba (4 at 3.64 and 1 at 3.90 Å)"}, "lowest_mixture_of_other_formulas": [{"formula": "BaPdSn", "space_group": "P2_1/c", "share_of_atoms": 0.36, "formation_energy_eV_per_atom": -0.83, "structure_is_from": "OQMD"}, {"formula": "BaPd3In2", "space_group": "P6mm", "share_of_atoms": 0.24, "formation_energy_eV_per_atom": -0.707, "structure_is_from": "our own calculations"}, {"formula": "Pd2In3", "space_group": "P-3m1", "share_of_atoms": 0.2, "formation_energy_eV_per_atom": -0.556, "structure_is_from": "the Materials Project"}, {"formula": "BaPd2Sn2", "space_group": "P2_1/m", "share_of_atoms": 0.2, "formation_energy_eV_per_atom": -0.752, "structure_is_from": "OQMD"}], "energy_above_that_mixture_meV_per_atom": 6}, "structure": {"origin_choice": 2, "cell": {"a": 4.765, "c": 10.845}, "sites": [["Ba", "2c", 0.25, 0.25, 0.2433], ["Pd", "2a", 0.75, 0.25, 0], ["Pd", "2c", 0.25, 0.25, 0.6322], ["In", "2b", 0.75, 0.25, 0.5], ["Sn", "2c", 0.25, 0.25, 0.8838]], "relaxed_in": "r²SCAN", "before_relaxation": {"source": "a calculated one from the Open Quantum Materials Database", "space_group": "P4/nmm", "origin_choice": 2, "cell": {"a": 4.783, "c": 10.937}, "sites": [["Ba", "2c", 0.25, 0.25, 0.2427], ["Pd", "2a", 0.75, 0.25, 0], ["Pd", "2c", 0.25, 0.25, 0.6336], ["In", "2b", 0.75, 0.25, 0.5], ["Sn", "2c", 0.25, 0.25, 0.8832]]}}, "notes_on_the_results": {"notes": ["The formation energy is relative to bcc Ba, fcc Pd (ferromagnetic in r²SCAN, unlike the real metal; the moments lower that metal by about 10 meV per Pd atom), tetragonal In and grey Sn.", "The relaxed crystal is itself among the listed phases, one from OQMD.", "No lower state came from starting with parallel or opposed spins."]}, "run_times": {"relaxation_and_ground_state": ["The learned potential PET-MAD, first guess at the structure, which DFT may not use (10 atoms): 13 s on 4 vCPUs (AMD EPYC).", "r²SCAN single point, 9 runs: from 7 s (10 atoms, 128 k-points, light settings) to 37 s (10 atoms, 128 k-points, spin-polarised, light settings) on 4 vCPUs (AMD EPYC), summing to 2.8 min.", "r²SCAN single point, 2 runs (20 atoms, 64 k-points, spin-polarised, light settings): 16 to 21 s each on 16 vCPUs (AMD EPYC).", "r²SCAN relaxation, 2 runs (10 atoms): 11 s (192 k-points, 5 steps) and 18 s (384 k-points, 6 steps) on 16 vCPUs (AMD EPYC).", "r²SCAN single point with band energies (10 atoms, 192 k-points, bands at 101 k-points): 11 s on 16 vCPUs (AMD EPYC).", "r²SCAN single point with density of states (10 atoms, 72 k-points, 576-point k-mesh for the density of states): 27 s on 4 vCPUs (AMD EPYC).", "r²SCAN+SOC single point with density of states (10 atoms, 72 k-points, 576-point k-mesh for the density of states): 25 s on 16 vCPUs (AMD EPYC).", "Together these used 41 vCPU-minutes."]}}